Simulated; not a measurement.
{"material": "amorphous Hf₇₇Ti₁₂Si₁₁ oxide", "nominal_atomic_percent": {"Hf": 25.67, "O": 66.67, "Si": 3.67, "Ti": 4.0}, "how_its_cells_were_made": "The learned potential PET-MAD-S 1.6 cooled 6 melts of about 100 atoms (starting temperature 4100 to 4500 K) at 91 to 98 K/ps, with its pressure corrected to DFT's, to 45% of their starting temperature, and then to 300 K in a few ps. VASP, in r²SCAN+rVV10 without spin, then relaxed each glass's atoms and volume at 0 K. Springs kept the hot anions from pairing. So fast a quench leaves more disorder than a real glass has, and the composition may really crystallise or unmix.", "cell": "Number 1 of 6. One cell's values scatter about the glass's.", "atoms_in_the_cell": {"Hf": 26, "O": 68, "Si": 4, "Ti": 4}, "structure": {"method": "A learned potential's quench, last relaxed in r²SCAN+rVV10 by our DFT code.", "cubic_cell_side_angstrom": 10.715, "positions_angstrom": {"Hf": [[5.41, 9.23, 9.04], [7.07, 4.69, 4.01], [9.52, 4.8, 1.71], [7.86, 6.55, 7.15], [7.75, 8.24, 3.63], [2.29, 2.16, 5.16], [7.49, 9.99, 1.07], [10.34, 1.43, 0.16], [10.63, 8.44, 0.8], [0.46, 6.43, 8.38], [4.74, 6.98, 4.58], [8.71, 9.5, 8.46], [1.52, 3.96, 10.24], [10.15, 10.65, 3.19], [5.07, 10.07, 5.56], [5.95, 2.63, 6.45], [10.58, 8.57, 5.69], [2.65, 10.04, 3.27], [9.15, 3.75, 8.52], [7.66, 6.93, 10.64], [0.32, 0.95, 7.64], [3.43, 4.92, 7.28], [10.18, 5.35, 4.97], [7.27, 1.76, 2.81], [3.21, 1.55, 8.85], [6.68, 1.94, 9.66]], "O": [[4.89, 4.93, 4.22], [10.02, 10.03, 7.01], [0.5, 1.06, 5.49], [3.07, 9.38, 1.41], [9.6, 6.59, 0.72], [6.6, 1.25, 0.92], [8.95, 0.85, 1.58], [4.5, 9.72, 7.34], [6.25, 8.47, 5.13], [9.7, 5.28, 7.07], [8.8, 3.89, 5.02], [3.43, 8.3, 9.27], [2.18, 1.72, 7.14], [1.86, 10.49, 8.66], [1.39, 1.2, 3.07], [7.04, 10.57, 9.33], [9.18, 9.5, 4.62], [4.7, 5.61, 0.92], [2.01, 1.77, 0.05], [1.18, 7.67, 2.11], [7.37, 5.18, 0.86], [0.39, 10.4, 1.15], [2.72, 3.93, 1.23], [3.85, 8.79, 4.21], [0.96, 9.51, 4.16], [6.32, 0.75, 6.06], [0.84, 8.22, 9.69], [6.84, 5.24, 6.02], [0.87, 6.92, 4.7], [9.84, 0.28, 9.3], [7.06, 8.36, 7.9], [8.59, 2.6, 10.12], [8.99, 1.39, 4.01], [4.08, 6.51, 6.31], [10.52, 4.96, 9.61], [0.3, 2.55, 9.09], [6.47, 2.73, 4.45], [8.24, 3.47, 2.5], [7.23, 7.97, 1.62], [3.11, 3.09, 3.48], [4.65, 5.54, 8.75], [5.78, 7.47, 9.98], [4.17, 0.16, 10.0], [1.55, 5.38, 7.13], [9.55, 2.27, 7.07], [9.01, 7.17, 5.45], [3.97, 3.32, 6.16], [9.59, 7.69, 7.91], [3.51, 0.55, 4.75], [2.21, 5.92, 9.82], [2.95, 3.52, 8.93], [8.73, 8.78, 10.37], [7.28, 3.05, 7.92], [3.04, 6.22, 3.27], [6.49, 6.6, 3.56], [0.09, 3.26, 1.06], [5.08, 1.8, 8.22], [8.87, 5.81, 3.39], [5.55, 9.57, 0.68], [5.66, 3.7, 2.22], [7.03, 10.29, 3.04], [3.89, 0.92, 1.91], [0.53, 5.21, 2.89], [5.66, 3.49, 10.31], [7.95, 5.65, 8.94], [0.65, 3.57, 5.06], [1.47, 8.2, 7.28], [9.28, 9.03, 2.25]], "Si": [[4.18, 10.39, 0.84], [5.9, 4.47, 0.81], [1.99, 8.88, 8.68], [1.44, 6.53, 3.19]], "Ti": [[2.44, 2.16, 1.84], [3.94, 4.55, 2.75], [4.03, 6.51, 10.03], [9.87, 2.41, 5.27]]}}, "density": {"method": "The volume that VASP's r²SCAN+rVV10 gave after the learned potential's quench.", "known_error": "It was 4% from the measured density (root mean square) in 45 oxide glasses and dense films.", "g_per_cm3": 8.14}, "thermal_conductivity": {"method": "Calculated by the harmonic theory of Allen and Feldman, in r²SCAN+rVV10 without spin, by our plane-wave PAW DFT code. That relaxed the cell's atoms again at its volume, to 0.003 eV/Å, and found its force constants by perturbation theory, at 500 eV and Γ. They were interpolated to 4×4×4 wavevectors, with the long-ranged forces of the Born charges. A mode's diffusivity sums its couplings to the others by the heat flux, and we gave that sum's delta function a Gaussian's standard deviation of 1.2 meV, which is four spacings of the lower half of the modes. The modes have Bose–Einstein statistics, and the structure is frozen at every temperature. Anharmonicity, the long free paths of sound waves, any electrons' heat and a film's interfaces are left out.", "known_error": "It usually reads low, and it failed its check on films. For about 55 bulk oxide glasses at room temperature, it gave a median 0.8 of the measured value, and 0.65 to 1.1 for eight in ten. About a quarter of those were measured as diffusivities, which we multiplied by our own heat capacities. For 19 oxide and nitride films the median was 0.8 too, but that range was 0.5 to 1.6, and it predicted the changes between one laboratory's films no better than assuming none. In–Zn and In–Ga–Zn oxides read 0.45 to 0.75, and no oxide of Hf or Zr could be checked. Other temperatures are nearly unchecked, and the cold values can be much lower still, as Si₃N₄'s was at 100 K.", "cautions": ["Some of these results are doubtful; see the notes after them."], "at_300_k_w_per_m_k": 0.814, "along_x_y_and_z_at_300_k_w_per_m_k": [0.756, 0.881, 0.806], "by_temperature_w_per_m_k": {"100 K": 0.39, "150 K": 0.544, "200 K": 0.663, "250 K": 0.751, "300 K": 0.814, "400 K": 0.895, "500 K": 0.941, "600 K": 0.969}, "notes_on_the_results": {"cautions": ["In this cell, some interpolated modes away from Γ are imaginary, and are left out."]}}, "dielectric_response": {"method": "Perturbation theory in r²SCAN+rVV10 by our DFT code, on a shifted 2×2×2 mesh, with the ions' part from the harmonic modes at Γ. One soft mode can dominate that part in a cell.", "known_error": "These weren't themselves checked against measurements. In 356 oxide cells both constants were a median 2% above those of a method in VASP, whose static constant erred by about 25% against measured oxides. That one was 1.6 to 1.8 times too high for five of nine films with much La or Zr, and only 0.4 to 0.6 of the four highest measured constants, those of Nb₂O₅, SrTa₂O₆, LaLuO₃ and a bismuth borate.", "electronic_dielectric_constant": 4.29, "static_dielectric_constant": 19.2, "mean_born_charges_e": {"Hf": 5.01, "O": -2.4, "Si": 3.58, "Ti": 4.6}}, "run_times": ["r²SCAN+rVV10 relaxation, perturbation theory with a field and Allen–Feldman sums in our DFT code (102 atoms): 869 s on 16 vCPUs (AMD EPYC)."]}